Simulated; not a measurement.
{"formula": "Li2PtF6", "space_group": "P4_2/mnm", "property": "Bader charges", "method": {"name": "r²SCAN, with Bader's analysis of the density", "program": "our DFT code", "known_error": "In our tests on over 100 crystals, our DFT code's and VASP's mean charges of an element differed by 0.01 e in the median, and by about 0.3 e at most, in perchlorates, where our DFT code's match a calculation with all the electrons."}, "notes": ["A Bader charge is not an oxidation state: in a salt it's usually smaller, and in an alloy it also counts how the atoms share the space.", "Our own script averages the atoms' charges, and gives any maximum of the density on a bond between two like atoms of a non-metal or metalloid to those atoms.", "The values leave out spin–orbit coupling.", "The remaining notes are on the crystal's structure and ground state.", "In our tests on compounds of Rh, Ir, Pd, Pt or Au with oxygen or a halogen, the gap in r²SCAN was typically 30 to 50% narrower than HSE06's, which may itself be too wide.", "With spin–orbit coupling a gap in r²SCAN is usually too narrow, so it needn't be nearer the real one than the gap without."], "structure": {"cell": {"a": 4.624, "c": 9.117}, "sites": [["Li", "4e", 0, 0, 0.3366], ["Pt", "2a", 0, 0, 0], ["F", "4f", 0.2973, 0.2973, 0], ["F", "8j", 0.3063, 0.3063, 0.3379]], "relaxed_in": "r²SCAN", "starting_structure": "a calculated one from the Materials Project"}, "values": {"mean_charges_e": {"Li": 0.92, "Pt": 2.04, "F": -0.65}, "mean_basin_volumes_Å3": {"Li": 2.9, "Pt": 12.2, "F": 13.2}}, "ground_state": {"method": "r²SCAN", "program": "our DFT code", "energy_above_hull_meV_per_atom": 0, "magnetic_order": "none"}, "notes_on_the_results": {"notes": ["The remaining notes are on the crystal's structure and ground state.", "The crystal's relaxation began in space group P2_1/c with 18 atoms in the primitive cell, and ended within 0.03 Å of the higher symmetry of space group P4_2/mnm."]}, "run_times": {"this_property": ["Our DFT code, r²SCAN single point with Bader charges (18 atoms, 196 k-points): 20 s on 4 vCPUs (AMD EPYC)."]}}